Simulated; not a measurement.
{"formula": "Hf3Zr3Co4", "space_group": "Amm2", "property": "relaxed structure and formation energy", "method": {"name": "r²SCAN", "program": "dft", "known_error": "On magnetic metals in our tests, it missed measured formation enthalpies by 0.08 eV per atom and volumes by 2% on average. Its competing phases and elements may have used any of our builds. Put on one zero, their energies agreed within 0.13 meV per atom in nine of ten, but about one magnetic run in fifty ended in another state."}, "notes": ["The values with spin–orbit coupling rest on a further run, with no atom moved and the spins started along c. All the others leave it out.", "The hull is built from a list of measured and predicted phases of these elements, in the same method. Most of those were relaxed by a learned potential and then loosely by DFT, which in a few left the potential's cell as it was.", "In our tests the cohesive energies of 22 transition metals missed by 0.4 eV per atom on average, and a compound carries its elements' errors in proportion.", "The states at the Fermi level are averaged over about 0.1 eV.", "A label such as Hf1 counts that element's sites, in the structure's order.", "The formation energy is relative to hcp Hf, ω-Zr (lower in r²SCAN than its usual form) and ferromagnetic fcc Co (lower in r²SCAN than its usual form).", "Our list of phases has no other structure of this formula, so none was compared.", "r²SCAN puts the magnetic metals Cr, Fe and Co too low in energy beside many of their compounds, so one that has been made can seem unstable, most of all where that element is among its competing phases. In our tests, the formation energies of CoSb, Co₂P, Zr₂Co, HfCo₂, FeGe, FeSi and Cr₃Si lay about 0.1 to 0.2 eV per atom above measured ones, but those of Pt's alloys with Cr or Fe (CrPt₃, FePt, FePt₃ and Fe₃Pt) lay about as far below.", "r²SCAN can give a metal moments that are too large, or that the real one lacks, and can choose the wrong order."], "caution": "Some of these results are doubtful; see the notes after them.", "structure": {"cell": {"a": 3.263, "b": 10.111, "c": 10.547}, "sites": [["Hf", "2a", 0, 0, 0], ["Hf", "4e", 0.5, 0.2333, 0.4492], ["Zr", "2a", 0, 0, 0.3205], ["Zr", "4d", 0, 0.1686, 0.7093], ["Co", "2b", 0.5, 0, 0.5456], ["Co", "2b", 0.5, 0, 0.8073], ["Co", "4e", 0.5, 0.1321, 0.1635]], "relaxed_in": "r²SCAN", "before_relaxation": {"source": "a calculated one from the Alexandria database", "space_group": "Amm2", "cell": {"a": 3.389, "b": 10.172, "c": 10.06}, "sites": [["Hf", "2a", 0, 0, 0], ["Hf", "4e", 0.5, 0.2495, 0.4198], ["Zr", "2a", 0, 0, 0.3332], ["Zr", "4d", 0, 0.1667, 0.6706], ["Co", "2b", 0.5, 0, 0.5395], ["Co", "2b", 0.5, 0, 0.7974], ["Co", "4e", 0.5, 0.1271, 0.1641]]}}, "values": {"formation_energy_eV_per_atom": -0.143, "energy_above_hull_meV_per_atom": 168, "cohesive_energy_eV_per_atom": 5.65, "band_gap_eV": 0.0, "states_at_fermi_level_per_eV_per_atom": 0.9, "unenhanced_sommerfeld_coefficient_mJ_per_K2_per_mol_of_atoms": 2.13, "density_g_per_cm3": 9.97, "volume_Å3_per_atom": 17.4, "magnetic_order": "ferrimagnetic", "kind_of_order_is_decided_in_this_method": false, "net_moment_μB_per_formula_unit": 0.28, "formation_energy_with_spin_orbit_eV_per_atom": -0.149, "band_gap_with_spin_orbit_eV": 0.0, "states_at_fermi_level_with_spin_orbit_per_eV_per_atom": 0.88, "dimensions_of_bonding": 3, "is_polar": true, "nearest_neighbours_Å": {"Hf–Co": 2.57, "Zr–Co": 2.58}, "neighbours": {"Hf1": "6 Co (2 at 2.61 and 4 at 2.72 Å), 6 Hf (4 at 3.20 and 2 at 3.26 Å) and 3 Zr (1 at 3.38 and 2 at 3.51 Å)", "Hf2": "4 Co (2 at 2.57 to 2.64 and 2 at 3.08 to 3.18 Å, the nearest two 98° apart), 6 Zr (4 at 3.17 and 2 at 3.26 Å) and 4 Hf (2 at 3.20 and 2 at 3.26 Å)", "Zr1": "6 Co (4 at 2.68 and 2 at 2.88 Å), 5 Hf (4 at 3.17 and 1 at 3.38 Å) and 4 Zr (2 at 3.26 and 2 at 3.55 Å)", "Zr2": "6 Co (2 at 2.58, 2 at 2.64 and 2 at 2.92 Å), 5 Hf (2 at 3.17, 2 at 3.26 and 1 at 3.51 Å) and 4 Zr (2 at 3.26, 1 at 3.41 and 1 at 3.55 Å)", "Co1": "2 Hf at 2.57 Å, 3 Co (1 at 2.76 and 2 at 3.26 Å) and 6 Zr (2 at 2.88 and 4 at 2.92 Å)", "Co2": "4 Zr at 2.58 Å, 4 Hf (2 at 2.61 and 2 at 3.08 Å) and 1 Co at 2.76 Å", "Co3": "4 Zr (2 at 2.64 and 2 at 2.68 Å), 4 Hf (1 at 2.64, 2 at 2.72 and 1 at 3.18 Å) and 1 Co at 2.67 Å"}, "lowest_mixture_of_other_formulas": [{"formula": "HfCo", "space_group": "Pm-3m", "share_of_atoms": 0.6, "formation_energy_eV_per_atom": -0.412, "structure_is_from": "the Materials Project"}, {"formula": "ZrCo", "space_group": "Pm-3m", "share_of_atoms": 0.2, "formation_energy_eV_per_atom": -0.318, "structure_is_from": "the Materials Project"}, {"formula": "Zr", "share_of_atoms": 0.2}], "energy_above_that_mixture_meV_per_atom": 168}, "notes_on_the_results": {"notes": ["DFT reaches this structure both by itself and after a learned potential has taken the relaxation's first steps. No distortion of lower symmetry was looked for, except any that an order of spins or orbitals brings, so the crystal may be unstable against one.", "Another order lies about as low in the rougher runs, and the net moment is small, so the kind of order isn't decided.", "The crystal's relaxation moved far from the starting structure."]}, "run_times": {"relaxation_and_ground_state": ["The learned potential PET-OMat, first guess at the structure, which DFT may not use (10 atoms): 9 s on 4 vCPUs (AMD EPYC).", "r²SCAN single point (10 atoms, 64 k-points, spin-polarised): 4.3 min on 4 vCPUs (Intel Xeon).", "r²SCAN relaxation, 3 runs (spin-polarised): from 37 s (10 atoms, 216 k-points, 6 steps) to 2.4 min (20 atoms, 264 k-points, 5 steps) on 16 vCPUs, summing to 5.1 min.", "r²SCAN single point, 7 runs (10 atoms): from 31 s (192 k-points, light settings) to 1.8 min (216 k-points, spin-polarised, light settings) on 4 vCPUs (Intel Xeon), summing to 9.5 min.", "r²SCAN single point, 18 runs (spin-polarised): from 26 s (10 atoms, 528 k-points) to 2.7 min (20 atoms, 264 k-points) on 16 vCPUs, summing to 22 min.", "r²SCAN relaxation (10 atoms, 80 k-points, spin-polarised, 13 steps): 7.6 min on 16 vCPUs (Intel Xeon).", "r²SCAN single point with band energies (10 atoms, 528 k-points, bands at 230 k-points, spin-polarised): 2.1 min on 16 vCPUs (Intel Xeon).", "r²SCAN single point with density of states (10 atoms, 96 k-points, 768-point k-mesh for the density of states, spin-polarised): 37 s on 16 vCPUs (Intel Xeon).", "r²SCAN+SOC single point with density of states (10 atoms, 96 k-points, 768-point k-mesh for the density of states): 79 s on 16 vCPUs (AMD EPYC).", "Together these used 11 vCPU-hours."]}}